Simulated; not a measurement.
{"formula": "La12ScSn3", "space_group": "P4/mmm", "property": "orbital make-up of the electronic states", "method": {"name": "r²SCAN, with Löwdin's projections of the states", "program": "our DFT code", "known_error": "In our tests on 61 crystals, our DFT code and VASP agreed within 0.05 eV on a centre and 1 point on a share nine times in ten, but another choice of orbitals often changes a share by 10 to 60% of itself, and typically moves a centre by 0.1 eV, or by 0.3 for an early metal's d and 0.7 for a metal's p."}, "notes": ["Our DFT code projects the states on free atoms' orbitals, made orthogonal by Löwdin's method, and our own script averages over energy, so counts and shares are approximate.", "A shell's centre is the mean energy of the middle 80% of its filled states, over all its element's atoms, and its marks are the means around their 10% and 90% points. Its count includes its share of the bonds, so a formally empty shell has one too.", "Energies are from the Fermi level, and states are counted down to −12 eV, or −17 for La 5d, Sc 3d, Sn 5s and Sn 5p. A shell may have gaps between its marks, so its centre is a mean and needn't be a level. Weight in a distant band can pull a mark far out, and the centre too.", "Densities of states are of both spins, and are converged to about 5%, except beside narrow peaks and in dips. Those at the Fermi level are averaged over about 0.1 eV, so beside a steep edge they take in its tail.", "The rest of the states lies in shells that aren't named, such as most elements' outer s, or in no orbital, as between the atoms. Most metals' empty p shells aren't projected on, so their neighbours' counts and shares take in part of that weight.", "The d shells of La and Sc are wide enough to take in part of the neighbours' states, so their weight in the filled states and at the Fermi level can be too high.", "The f shell of La is empty in the free atom, so its count is mixed in from other states, and its weight in the filled states and at the Fermi level depends much on the projection.", "These states are calculated without spin–orbit coupling, which would split Sn 5p.", "The remaining notes are on the crystal's structure and ground state.", "r²SCAN can give a metal moments that are too large, or that the real one lacks, and can choose the wrong order."], "values": {"filled_shells": {"La 5d": {"electrons_per_atom": 2.3, "centre_eV": -1.14, "lower_mark_eV": -3.2, "upper_mark_eV": -0.2}, "La 4f": {"electrons_per_atom": 0.1, "centre_eV": -0.81, "lower_mark_eV": -2.1, "upper_mark_eV": -0.1}, "Sc 3d": {"electrons_per_atom": 1.5, "centre_eV": -0.67, "lower_mark_eV": -1.5, "upper_mark_eV": -0.1}, "Sn 5s": {"electrons_per_atom": 1.4, "centre_eV": -7.08, "lower_mark_eV": -7.3, "upper_mark_eV": -6.7}, "Sn 5p": {"electrons_per_atom": 2.9, "centre_eV": -1.86, "lower_mark_eV": -2.6, "upper_mark_eV": -1.0}}, "states_at_the_fermi_level_per_eV_per_atom": 1.21, "mean_states_per_eV_per_atom_in_ranges_from_the_fermi_level": {"−1.5 to 0 eV": 1.06, "−0.3 to 0 eV": 1.09, "0 to 0.3 eV": 1.18, "0 to 1.5 eV": 1.47}, "shares_at_the_fermi_level_percent": {"La 5d": 72, "La 4f": 9, "Sn 5p": 6, "Sc 3d": 5, "the rest": 8}, "states_at_the_fermi_level_per_eV_per_atom_of_its_element": {"La 5d": 1.16, "La 4f": 0.14, "Sc 3d": 0.95, "Sn 5s": 0.02, "Sn 5p": 0.39}}, "structure": {"cell": {"a": 5.06, "c": 20.426}, "sites": [["La", "1a", 0, 0, 0], ["La", "1b", 0, 0, 0.5], ["La", "2g", 0, 0, 0.2522], ["La", "4i", 0, 0.5, 0.1282], ["La", "4i", 0, 0.5, 0.3767], ["Sc", "1c", 0.5, 0.5, 0], ["Sn", "1d", 0.5, 0.5, 0.5], ["Sn", "2h", 0.5, 0.5, 0.2535]], "relaxed_in": "r²SCAN", "starting_structure": "a calculated one from the Alexandria database"}, "ground_state": {"method": "r²SCAN", "program": "our DFT code", "energy_above_hull_meV_per_atom": 34, "magnetic_order": "antiferromagnetic"}, "notes_on_the_results": {"notes": ["Within 1.5 eV of the Fermi level the density of states, per eV and atom and averaged over about 0.1 eV, is highest (1.96) at +1.00 eV. Within 1.5 eV of the Fermi level it is lowest (0.77) at −1.20 eV."]}, "run_times": {"this_property": ["Our DFT code, r²SCAN single point with density of states, 2 runs (32 atoms, 507-point k-mesh for the density of states, spin-polarised): 22 min (147 k-points) and 42 min (363 k-points) on 32 vCPUs (Intel Xeon).", "Our DFT code, r²SCAN single point with density of states, with its SCF unconverged (32 atoms, 363 k-points, 507-point k-mesh for the density of states, spin-polarised): 33 min on 16 vCPUs (AMD EPYC).", "Together these used 43 vCPU-hours."]}}